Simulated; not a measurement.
{"material": "amorphous Hf₅₇Ta₂₉Zr₁₄ oxide", "family": "optical oxide films and glasses", "design": {"base": "Hf", "second": "Ta", "second_percent": 29, "third": "Zr", "third_percent": 14, "fourth": null, "fourth_percent": 0}, "nominal_atomic_percent": {"Hf": 18.12, "O": 68.2, "Ta": 9.22, "Zr": 4.45}, "method": "One cell of this glass, which learned potentials quenched from the melt and DFT then relaxed. One cell's values scatter about the glass's. Springs kept the hot anions from pairing. So fast a quench leaves more disorder than a real glass has, and the composition may really crystallise or unmix. VASP then calculated the cells in r²SCAN+rVV10 at one k-point, without spin. A cell counts as relaxed if no force is over 0.15 eV/Å. A learned potential proposes how the ions follow a strain or a field, and directions in which it slides are pinned. That can leave one cell's modulus a fifth too high. The moduli are Voigt's averages, an upper bound. Neighbours are counted within 1.32 times the cation's usual distance to its three nearest anions, and their means are over the cations. The mean bond length averages each kind of bond's median. The formation energy is from the elements' crystals and molecules, whose runs had their own cutoff and k-meshes, with no correction. The electrons' responses are plain r²SCAN's. The spectrum is of independent electrons on a finer mesh, with the empty bands raised by HSE06's shift. Tauc's line is fitted where α is 30,000 to 200,000 per cm, and no gap is given where it ends well below the cells' lowest transitions. The index is at 633 nm, from ε∞ in a finite field, with that spectrum's dispersion.", "check_against_measurements": {"summary": "Against measurements on dense films and bulk glasses of oxides and oxynitrides, this method's mean error, and its root-mean-square error in a change, were: density 1% low and 5% (45 cases); Young's modulus 18% low and 21% (29 cases); index 1% high and 3% (34 cases); dielectric constant κ 3% low and 37% (76 cases); Tauc gap 13% low and 23% (31 cases, and 1 with no value). Over amorphous materials of all sorts, they were 1% high and 2% for 50 bond lengths, and 1% high and 13% for 53 coordination numbers. No formation energy or thermal conductivity was compared.", "properties": {"density": {"bar": "met", "least_change_taken_as_resolved": "12%"}, "Young's modulus": {"bar": "missed, with an error in a change of 21% (23% among films), against a bar of 11% and 64% for predicting no change", "least_change_taken_as_resolved": "26%"}, "refractive index": {"bar": "missed, with an error in a change of 4.1% among films, against a bar of 3.5% and 19% for predicting no change", "least_change_taken_as_resolved": "7%"}, "dielectric constant κ": {"bar": "missed, with an error in a change of 37% (45% among films), against a bar of 15% and 90% for predicting no change", "least_change_taken_as_resolved": "57%"}, "Tauc gap": {"bar": "missed, with an error in a change of 23%, against a bar of 9% and 39% for predicting no change", "least_change_taken_as_resolved": "26%"}, "mean bond length": {"bar": "missed, with an error in a change of 2.7% among films, against a bar of 2% and 22% for predicting no change", "least_change_taken_as_resolved": "4%"}, "mean coordination number": {"bar": "missed, with an error in a change of 13% (15% among films), against a bar of 10% and 69% for predicting no change", "least_change_taken_as_resolved": "17%"}}}, "atoms_in_the_cell": {"Hf": 18, "O": 69, "Ta": 10, "Zr": 4}, "density_g_per_cm3": 8.04, "youngs_modulus_gpa": 115.971, "mean_coordination": 6.188, "mean_bond_length_angstrom": 2.059, "formation_energy_ev_per_atom": -3.455, "bulk_modulus_gpa": 100.831, "shear_modulus_gpa": 44.321, "failures": [], "structure_from_the_learned_potential": {"cubic_cell_side_angstrom": 11.059, "positions_angstrom": {"Hf": [[4.55, 4.622, 4.344], [10.201, 9.21, 8.858], [2.552, 5.191, 0.916], [3.232, 1.135, 0.905], [3.192, 1.557, 5.223], [4.705, 5.561, 8.93], [7.554, 5.579, 4.809], [10.192, 7.786, 5.323], [10.771, 0.451, 6.669], [6.354, 1.34, 3.698], [6.367, 3.217, 6.814], [2.564, 7.973, 5.344], [9.055, 2.553, 5.116], [5.246, 9.486, 4.081], [5.367, 6.586, 1.57], [0.957, 2.514, 2.815], [10.771, 2.791, 10.808], [8.01, 8.282, 2.364]], "O": [[1.396, 4.061, 6.438], [5.845, 3.31, 3.291], [4.609, 7.903, 5.278], [2.534, 3.289, 4.201], [4.59, 2.95, 5.741], [3.381, 0.561, 9.969], [0.341, 5.667, 8.486], [3.715, 3.103, 0.481], [8.948, 9.785, 1.54], [8.118, 4.027, 6.237], [4.833, 10.157, 8.338], [10.907, 3.514, 4.27], [4.692, 0.433, 4.53], [4.176, 4.847, 2.201], [0.636, 2.483, 9.017], [9.396, 4.174, 10.116], [10.847, 6.092, 4.023], [5.781, 3.86, 8.637], [11.054, 0.65, 3.007], [7.519, 7.335, 0.633], [4.351, 7.019, 7.703], [0.896, 10.564, 8.338], [8.371, 9.588, 9.789], [1.277, 4.676, 2.537], [6.792, 5.963, 9.445], [3.484, 7.337, 1.601], [9.288, 7.292, 9.289], [0.837, 8.9, 4.482], [1.321, 9.811, 1.696], [2.555, 1.014, 2.982], [3.055, 1.053, 7.188], [3.927, 10.175, 0.964], [9.432, 0.079, 8.25], [6.419, 4.899, 0.776], [9.199, 8.943, 3.997], [6.399, 0.061, 10.358], [1.335, 1.947, 0.856], [8.531, 6.466, 3.091], [9.496, 0.392, 5.189], [5.978, 8.312, 2.554], [3.044, 9.111, 9.766], [7.57, 2.134, 8.59], [5.608, 8.335, 10.539], [10.38, 8.997, 6.898], [3.105, 4.403, 8.599], [1.324, 6.723, 0.589], [10.34, 2.3, 6.636], [5.069, 1.414, 1.876], [6.178, 9.655, 5.839], [8.549, 4.15, 3.741], [6.746, 8.225, 8.075], [1.375, 0.453, 5.266], [5.842, 5.041, 5.899], [8.312, 1.683, 3.224], [1.045, 6.706, 5.917], [8.576, 6.84, 5.866], [9.337, 1.313, 10.751], [0.409, 8.378, 10.156], [2.96, 5.932, 4.566], [3.159, 9.461, 3.874], [6.738, 2.57, 0.18], [6.96, 10.496, 3.349], [3.003, 9.239, 6.874], [1.09, 4.457, 10.633], [4.121, 5.844, 10.777], [9.916, 5.884, 1.046], [7.089, 1.79, 5.542], [5.904, 5.967, 3.542], [10.324, 3.271, 1.73]], "Ta": [[5.208, 8.669, 7.107], [1.474, 10.406, 3.472], [9.948, 5.003, 2.672], [2.768, 10.654, 8.31], [1.258, 4.997, 4.798], [4.876, 10.024, 10.37], [5.422, 3.307, 1.362], [1.314, 4.106, 8.342], [8.117, 0.623, 9.573], [7.487, 7.742, 9.81]], "Zr": [[10.845, 6.283, 10.352], [7.411, 4.0, 10.034], [9.14, 10.914, 3.169], [2.228, 8.526, 0.458]]}}, "structure_relaxed_by_dft": {"cubic_cell_side_angstrom": 11.026, "positions_angstrom": {"Hf": [[4.539, 4.62, 4.316], [10.175, 9.198, 8.835], [2.552, 5.154, 0.906], [3.225, 1.123, 0.916], [3.18, 1.566, 5.202], [4.695, 5.559, 8.884], [7.529, 5.568, 4.793], [10.151, 7.763, 5.314], [10.744, 0.464, 6.664], [6.338, 1.332, 3.685], [6.343, 3.206, 6.787], [2.563, 7.932, 5.349], [9.034, 2.558, 5.099], [5.223, 9.455, 4.06], [5.345, 6.587, 1.533], [0.948, 2.498, 2.815], [10.754, 2.76, 10.781], [7.988, 8.273, 2.362]], "O": [[1.439, 4.014, 6.408], [5.841, 3.304, 3.275], [4.61, 7.877, 5.259], [2.529, 3.289, 4.153], [4.577, 2.942, 5.703], [3.375, 0.577, 9.952], [0.336, 5.609, 8.431], [3.691, 3.098, 0.497], [8.952, 9.751, 1.525], [8.092, 4.025, 6.213], [4.825, 10.161, 8.327], [10.878, 3.504, 4.272], [4.678, 0.432, 4.52], [4.176, 4.836, 2.186], [0.638, 2.418, 8.988], [9.395, 4.171, 10.084], [10.811, 6.088, 4.028], [5.761, 3.844, 8.61], [11.023, 0.646, 3.002], [7.496, 7.304, 0.642], [4.287, 7.014, 7.657], [0.889, 10.523, 8.325], [8.329, 9.562, 9.771], [1.238, 4.686, 2.53], [6.771, 5.945, 9.401], [3.455, 7.306, 1.597], [9.264, 7.276, 9.244], [0.837, 8.861, 4.505], [1.287, 9.751, 1.711], [2.553, 1.001, 2.987], [3.028, 1.091, 7.172], [3.893, 10.137, 0.975], [9.399, 0.087, 8.236], [6.39, 4.888, 0.743], [9.179, 8.925, 3.984], [6.369, 0.058, 10.352], [1.331, 1.922, 0.861], [8.515, 6.46, 3.093], [9.475, 0.405, 5.178], [5.951, 8.287, 2.545], [3.031, 9.095, 9.73], [7.559, 2.134, 8.565], [5.578, 8.281, 10.541], [10.345, 8.98, 6.879], [3.113, 4.377, 8.57], [1.319, 6.669, 0.549], [10.31, 2.321, 6.631], [5.07, 1.392, 1.86], [6.167, 9.644, 5.822], [8.53, 4.141, 3.717], [6.704, 8.206, 8.069], [1.362, 0.459, 5.253], [5.818, 5.033, 5.885], [8.282, 1.692, 3.207], [1.045, 6.674, 5.926], [8.526, 6.838, 5.865], [9.326, 1.29, 10.75], [0.405, 8.352, 10.131], [2.952, 5.929, 4.529], [3.148, 9.416, 3.87], [6.751, 2.553, 0.184], [6.95, 10.455, 3.328], [3.011, 9.251, 6.846], [1.1, 4.406, 10.583], [4.097, 5.835, 10.729], [9.878, 5.886, 1.032], [7.071, 1.781, 5.528], [5.894, 5.953, 3.521], [10.301, 3.26, 1.727]], "Ta": [[5.177, 8.666, 7.085], [1.464, 10.361, 3.479], [9.93, 4.999, 2.657], [2.764, 10.647, 8.291], [1.258, 4.985, 4.788], [4.854, 9.982, 10.355], [5.417, 3.298, 1.356], [1.322, 4.048, 8.317], [8.088, 0.624, 9.569], [7.469, 7.722, 9.789]], "Zr": [[10.801, 6.233, 10.289], [7.399, 3.994, 9.989], [9.111, 10.891, 3.155], [2.18, 8.485, 0.44]]}}, "run_times": ["melt and quench on the learned potential PET-MAD-S 1.6 (with VASP's single points, to correct its pressure), 6 runs (97 to 101 atoms): 3,270 to 6,404 s each on 4 vCPUs (AMD EPYC, Intel Xeon).", "r²SCAN+rVV10 relaxation in VASP, 6 runs (97 to 101 atoms): 345 to 1,127 s each on 16 vCPUs (AMD EPYC, Intel Xeon).", "r²SCAN response to a field in VASP, 4 runs (97 to 101 atoms): 866 to 1,710 s each on 16 vCPUs (AMD EPYC, Intel Xeon).", "r²SCAN+rVV10 force constants in VASP, 4 runs (97 to 101 atoms): 561 to 925 s each on 16 vCPUs (AMD EPYC).", "r²SCAN+rVV10 elastic constants in VASP, 6 runs (97 to 101 atoms): 819 to 1,344 s each on 16 vCPUs (AMD EPYC, Intel Xeon).", "HSE06 levels in VASP, 4 runs (97 to 101 atoms): 314 to 415 s each on 16 vCPUs (AMD EPYC).", "r²SCAN optical spectrum in VASP, 4 runs (97 to 101 atoms): 597 to 856 s each on 16 vCPUs (AMD EPYC, Intel Xeon)."]}